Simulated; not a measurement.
{"formula": "Ge5Si11", "space_group": "P1", "property": "second-order optical susceptibility", "method": {"name": "r²SCAN perturbation theory to third order, for the electrons at low frequency with the ions held", "program": "The DFT code, with our own scripts for the figures over directions", "known_error": "In our tests on CdTe, ZnGeP₂, GaAs and ZnO, whose gaps in r²SCAN are under 1.5 eV, the largest entries were 1.2, 1.2, 1.35 and 3.2 times those measured with infrared light (ZnO's by Zu et al., arXiv:2304.14532), and a smaller entry was far rougher."}, "notes": ["The response has local fields but no excitons, and keeps r²SCAN's own gap, which is about 0.9 eV on its k-mesh, though a mesh can miss the band edges.", "d is half of χ⁽²⁾, in Voigt's notation with x along a and y in the plane of a and b. Symmetry, and Kleinman's at low frequency, gives the entries that aren't listed, and all change sign in the inverted crystal.", "A powder's d is Kurtz and Perry's root mean square over orientations, which ignores phase matching. The largest d is a size, without its sign."], "structure": {"cell": {"a": 6.746, "b": 10.303, "c": 10.304, "alpha": 81.78, "beta": 83.73, "gamma": 70.9}, "sites": [["Ge", "1a", 0, 0, 0], ["Ge", "1a", 0.0012, 0.2508, 0.2502], ["Ge", "1a", 0.0026, 0.8747, 0.3741], ["Ge", "1a", 0.3693, 0.6746, 0.7389], ["Ge", "1a", 0.3714, 0.4253, 0.4812], ["Ge", "1a", 0.3719, 0.0438, 0.6136], ["Ge", "1a", 0.4946, 0.4347, 0.6924], ["Ge", "1a", 0.5025, 0.1852, 0.4356], ["Ge", "1a", 0.8723, 0.7317, 0.5513], ["Ge", "1a", 0.8784, 0.3564, 0.674], ["Si", "1a", 0.0007, 0.6251, 0.1264], ["Si", "1a", 0.0001, 0.375, 0.8794], ["Si", "1a", 0.3711, 0.2931, 0.8656], ["Si", "1a", 0.3738, 0.547, 0.1103], ["Si", "1a", 0.3793, 0.17, 0.2312], ["Si", "1a", 0.3799, 0.7965, 0.3584], ["Si", "1a", 0.379, 0.9192, 0.9876], ["Si", "1a", 0.4967, 0.8105, 0.562], ["Si", "1a", 0.4994, 0.3132, 0.0637], ["Si", "1a", 0.4984, 0.0608, 0.8182], ["Si", "1a", 0.5018, 0.9369, 0.188], ["Si", "1a", 0.502, 0.5654, 0.3093], ["Si", "1a", 0.5016, 0.6868, 0.9424], ["Si", "1a", 0.8707, 0.2367, 0.0467], ["Si", "1a", 0.8692, 0.9836, 0.7971], ["Si", "1a", 0.8729, 0.8577, 0.1716], ["Si", "1a", 0.8732, 0.4874, 0.2966], ["Si", "1a", 0.874, 0.608, 0.9261], ["Si", "1a", 0.878, 0.1089, 0.4239], ["Si", "1a", 0.9922, 0.7503, 0.7564], ["Si", "1a", 0.9958, 0.4991, 0.4983], ["Si", "1a", 0.9956, 0.1209, 0.6269]], "relaxed_in": "r²SCAN", "starting_structure": "a calculated one from the Open Quantum Materials Database"}, "values": {"powder_d_pm_per_V": 0.92, "largest_d_with_pump_and_harmonic_polarised_alike_pm_per_V": 1.69, "light_polarised_for_that_d": "at θ = 28° from z and φ = 24° from x", "d_pm_per_V": {"d33": -0.92, "d13": -0.9, "d22": 0.65, "d16": -0.63, "d23": -0.37, "d12": -0.35, "d14": 0.14, "d31": 0.07, "d11": -0.07, "d32": 0.05}, "refractive_indices_for_light_polarised": {"at θ = 76° from z and φ = 127° from x": 3.548, "at θ = 70° from z and φ = 32° from x": 3.549, "at θ = 25° from z and φ = −109° from x": 3.555}, "miller_ratio_pm_per_V": 0.001}, "ground_state": {"method": "r²SCAN", "program": "dft", "energy_above_hull_meV_per_atom": 7, "magnetic_order": "none"}, "notes_on_the_results": {"notes": ["Miller's ratio is the powder's d over the cube of the mean linear susceptibility. The run bounds its own numerical error at 0.01 pm/V in an entry of d.", "The remaining notes are on the crystal's structure and ground state.", "At its size, the gap in r²SCAN is typically 20 to 40% too narrow, by our tests, and can be under half the real one."]}, "run_times": {"this_property": ["r²SCAN DFPT Raman tensors and χ⁽²⁾ with their ground state (32 atoms, 36 k-points, 96-point k-mesh for the density and further k-points of its own for the field's response): 43 min on 16 vCPUs (AMD EPYC)."]}}